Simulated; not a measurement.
{"formula": "NaZnCrO4", "space_group": "I-4", "property": "magnetic ground state among collinear orders", "method": {"name": "r²SCAN+U (U = 1 eV on Cr)", "program": "dft", "known_error": "On oxides and halides with a U in our tests, it told rightly whether a magnet has a net moment or is an antiferromagnet in 158 of 184, missed measured ordered moments by 0.3 μB on average, and gave an order to 10 of 11 that really have none. Its competing phases and elements may have used any of our builds. Put on one zero, their energies agreed within 0.13 meV per atom in nine of ten, but about one magnetic run in fifty ended in another state."}, "notes": ["The moments are spins alone, and a site's is that within a sphere whose radius is about 0.4 of its atom's shortest bond."], "caution": "Some of these results are doubtful; see the notes after them.", "structure": {"cell": {"a": 5.17, "c": 7.911}, "sites": [["Na", "2a", 0, 0, 0], ["Zn", "2b", 0, 0, 0.5], ["Cr", "2c", 0, 0.5, 0.25], ["O", "8g", 0.1565, 0.284, 0.3755]], "relaxed_in": "r²SCAN+U (U = 1 eV on Cr)", "starting_structure": "a calculated one from the Alexandria database"}, "values": {"magnetic_order": "ferromagnetic", "kind_of_order_is_decided_in_this_method": false, "net_moment_μB_per_formula_unit": 1.0, "magnetisation_T": 0.11, "site_moments_μB": {"Cr": 0.81}, "list_of_orders": [{"order": "spins opposed in none of the Cr–Cr pairs at 5.17 Å and all at 5.39 Å", "energy_meV_per_magnetic_atom": -0.1}, {"order": "spins opposed in half of the Cr–Cr pairs at 5.17 Å and half at 5.39 Å", "energy_meV_per_magnetic_atom": 0.0}, {"order": "parallel spins", "energy_meV_per_magnetic_atom": 0}, {"order": "spins opposed in all of the Cr–Cr pairs at 5.17 Å and half at 5.39 Å", "energy_meV_per_magnetic_atom": 0.0}]}, "ground_state": {"method": "r²SCAN+U", "program": "dft", "energy_above_hull_meV_per_atom": 121}, "notes_on_the_results": {"notes": ["By their coarse meshes of k-points, the list's energies can be several meV off.", "The lowest orders that were compared lie within 1 meV per magnetic atom of each other, so in this method the crystal would order only below about 10 K, if at all, unless other pairs of spins couple more strongly.", "The magnetic order is undecided, since the lowest states are too close to rank with confidence. One of them has opposed spins and no net moment, and the values are for another.", "No state is clearly lower than this one, of those found from five collinear starts. The list's distances and energies, per Cr, are from rougher runs with fewer k-points, on the structure relaxed from parallel spins. With the full k-points, and relaxed only where that promised a gain, the best other state lies 0.1 meV per Cr lower. That is so slight that parallel spins are shown by convention. The gap depends on the order: in r²SCAN+U and on the same k-points, another state, with opposed spins and no net moment, has a gap that is 0.11 eV wider. In the rougher runs, an opposed order at 0.0 meV per Cr has a gap in r²SCAN+U that is 0.20 eV wider than parallel spins'. The list leaves out the state without moments, which lies at +613.", "The electrons with a U may settle in several states, and this is the lowest that a search found in this cell.", "In our tests on oxides of tetravalent or pentavalent Cr, so narrow a gap in r²SCAN with a U was typically a quarter of HSE06's. So it may be several times too narrow, though the only one that we could set against measurement was too wide."]}}